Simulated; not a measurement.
{"property": "hyperfine couplings of a paramagnetic defect, as ESR and ENDOR would see them", "host": "zinc-blende GaAs", "formula": "GaAs", "defect": "Ga on a site of As next to Zn on a site of Ga", "symbol": "Ga_As–Zn_Ga", "charge": 1, "spin_S": "1", "method": "Every coupling is calculated by DFT, and not measured, in the plane-wave PAW program VASP 6.6.1 (a patched build), with the tensors as in Szász, Hornos, Marsman and Gali (Phys. Rev. B 88, 075202). Each is under its method's name: the screened hybrid HSE06; DD-PBE0, an unscreened hybrid with a share of 1/ε∞ = 0.086 of exact exchange (with ε∞ from r²SCAN in our DFT code); the meta-GGA r²SCAN; or the GGA PBEsol. With less exact exchange a trapped carrier tends to spread further. The cell has 216 sites, on r²SCAN's lattice from our DFT code, with one mean-value k-point, a cutoff of 400 eV and the PAW files As_GW, Ga_GW and Zn_GW. The starting structure and the spin came from an earlier search over sites, shapes and spins, in r²SCAN and HSE06 in our DFT code. HSE06 relaxed it at that spin, aiming at forces under 0.05 eV/Å. Each method was then made self-consistent at that one structure and spin, from HSE06's orbitals. To show the one k-point's error, which is probably smaller in the hybrids, PBEsol was also run on a 2×2×2 Monkhorst–Pack mesh. It leaves out the frozen core's polarisation at As, Ga and Zn. No quadrupole coupling is given for Ga, as the field gradient there depends too much on the PAW file or on spin–orbit coupling. No zero-field splitting is given, since this method can't give one for spins on heavier atoms or on separate anions. The calculation is scalar-relativistic, with no spin–orbit coupling, and so has no g shift and no orbital term. It has no vibrations either. Nuclear spins, moments and abundances are from EasySpin's table, after Stone (IAEA INDC(NDS)-0658 and 0650). For Zn the quadrupole moment is from Stone's later table (INDC(NDS)-0833).", "lab_check": "For nuclei other than transition-metal guests' own, the method passed its check against 73 measured couplings of 45 centres: HSE06's median error in a coupling's size was 7%, with 65 within 30%. DD-PBE0's was 7%, r²SCAN's 10% and PBEsol's 19%. HSE06's median error in 16 measured quadrupole couplings' sizes was 8%, and 58 of 71 centres had the point group of their source's model. Signs weren't checked, and many of the measured values were read from abstracts or from others' tables. Another 8 measured centres have no finished calculation.", "known_error": "In tests in HSE06 on a few centres, the largest coupling of the atom with the most spin changed by up to 7% in a cell twice as large (5 centres, in SiC, AlN, Si₃N₄ and HfO₂), by up to 3% with a higher cutoff and finer grids (9 centres), and by under 1% when relaxed further (10). In the first two of those tests, weaker couplings changed by up to 11% and 6%. All of those were at the Γ point. For five more centres in smaller cells of InGaZnO₄, In₂O₃ and ZnO, three of them at a mean-value point, the higher cutoff and finer grids changed none by over 4%. In narrower gaps the spin reaches further, and the errors are larger: for Se⁺ in Si, in PBEsol, 512 sites on a mesh changed the nearest Si's coupling by about 20%, and a weaker one by over a factor of two. Each PAW file was tested on a few small radicals or free ions, against all-electron X2C in PySCF in the same functional, with the coupling's operator by our own code. Each isotope below has VASP's error in a for the worst test with s-like spin, and for the worst with pure p or d spin, whose a comes from polarisation alone, where there was such a test. Those errors are percentages of the all-electron HSE06 value, and a positive one lies on the side away from zero. With p or d spin, much of r²SCAN's and PBEsol's difference from HSE06 in a is this error in the core's treatment, so b and the atoms' spins compare the functionals more fairly. The field gradients weren't tested in that way. Quadrupole couplings of B, Zn, Ga, Ge and In may be somewhat off. Searching 61 defects again, with three times the random moves, found a lower state at 7 of their 183 stable charges (4%).", "definitions": "Couplings are for H = S·A·I, with the state's whole spin S, and include the sign of the isotope's magnetic moment. The isotropic part a is the contact term. The axial part b is half of the dipolar principal value of largest size, so an axial tensor has a + 2b along its axis and a − b across it. At g = 2, 28.0 MHz splits a line by 1 mT. Vzz is the electric field gradient's principal value of largest size, and η is |Vxx − Vyy|/|Vzz|. In the methods other than HSE06, b and Vzz are from the principal values whose axes lie nearest to HSE06's. An atom's spin is the net spin, in electrons, of all the space that is nearer to it than to any other atom, so a vacancy's is shared among its neighbours. The parts by angular momentum are those within its PAW sphere, which misses much of a diffuse orbital and can take in some of a neighbour's. Places are in Å from the defect's middle. They and the axes are in the Cartesian frame of the primitive cell below. A small v is a vacancy.", "notes": ["Another state, with S = 0, was relaxed too, and in HSE06 lies 0.10 eV above this one, which is too close to tell which is the ground state.", "In PBEsol the spin has clearly less symmetry than the point group given, so the values there are means over unlike nuclei or directions.", "In PBEsol and PBEsol on the mesh a level is partly filled, or a filled one lies above an empty one, so there the state isn't a gapped ground state at this spin."], "structure_in_HSE06": {"in_words": "One Ga lies 0.32 Å from a 4-fold site of As, with 3 Ga at 2.54 to 2.57 Å and 1 Zn at 3.17 Å. One Zn lies 0.40 Å from a 4-fold site of Ga, with 3 As at 2.39 Å. Those two atoms are 3.17 Å apart.", "atoms_as_element_x_y_z_spin": ["Ga 0.91 -0.91 -0.92 0.51", "Zn -0.91 0.91 0.92 0.01", "As -2.10 2.10 -0.78 0.01", "As 0.79 2.10 2.10 0.01", "As -2.10 -0.79 2.10 0.01", "Ga -0.83 -2.24 -2.21 0.17", "Ga 2.24 0.83 -2.21 0.17", "Ga 2.24 -2.24 0.84 0.17"]}, "spin_on_all_atoms_by_element": {"HSE06": {"As": 0.76, "Ga": 1.23, "Zn": 0.01}, "DD-PBE0": {"As": 0.85, "Ga": 1.14, "Zn": 0.01}, "r²SCAN": {"As": 0.85, "Ga": 1.15, "Zn": 0.01}, "PBEsol": {"As": 0.92, "Ga": 1.06, "Zn": 0.01}, "PBEsol on the mesh": {"As": 0.94, "Ga": 1.05, "Zn": 0.01}}, "isotopes": {"⁶⁹Ga": {"I": "3/2", "γ/2π_MHz/T": 10.248, "Q_barn": 0.171, "natural_abundance_percent": 60.108, "tests_on_radicals": {"with s-like spin": {"all_electron_a_in_HSE06_MHz": 1783, "VASP's_error_percent": {"HSE06": 1, "r²SCAN": -4, "PBEsol": 1}}, "with pure p spin": {"all_electron_a_in_HSE06_MHz": -310, "VASP's_error_percent": {"HSE06": 6, "r²SCAN": 39, "PBEsol": 2}}, "VASP's_error_in_b_in_HSE06_percent": 3}}, "⁶⁷Zn": {"I": "5/2", "γ/2π_MHz/T": 2.669, "Q_barn": 0.122, "natural_abundance_percent": 4.1, "tests_on_radicals": {"with s-like spin": {"all_electron_a_in_HSE06_MHz": 577, "VASP's_error_percent": {"HSE06": -2, "r²SCAN": -1, "PBEsol": 0}}, "VASP's_error_in_b_in_HSE06_percent": 3}}, "⁷⁵As": {"I": "3/2", "γ/2π_MHz/T": 7.315, "Q_barn": 0.314, "natural_abundance_percent": 100.0, "tests_on_radicals": {"with s-like spin": {"all_electron_a_in_HSE06_MHz": 1127, "VASP's_error_percent": {"HSE06": 2, "r²SCAN": -3, "PBEsol": 3}}, "with pure p spin": {"all_electron_a_in_HSE06_MHz": -25.0, "VASP's_error_percent": {"HSE06": 43, "r²SCAN": 218, "PBEsol": -30}}, "VASP's_error_in_b_in_HSE06_percent": 1}}}, "about_the_shells": "No symmetry was imposed on the runs. The approximate point group has those of the crystal's operations that keep the nearby atoms within 0.07 Å (0.2 Å in a flexible network, if its bonds match), and the main spins and their couplings within 15%, in HSE06 or on a mesh if one was run. Spins and tensors are averaged over it, since the supercell and its k-point often have less symmetry than the defect. Where they split like nuclei by more than that, the group found is too low. A shell is the nuclei of one element that lie about as far from the defect's middle and whose principal values match within about 5% of the largest, by symmetry or by chance. Its values are their mean, and its place, neighbours and axis are those of one of them. Only the defect's own atoms, those with the most spin and the most strongly coupled are given, and none that lies nearly as close to the defect's image in the next cell. The values are for one frozen structure, whose spin can be gathered on fewer atoms than ESR finds. A real centre that hops or tunnels between like distortions shows their average, and one on another of the host's sites may differ.", "approximate_point_group": "C3v", "shells": [{"nucleus": "⁶⁹Ga", "count": 1, "role": "the defect's own and the one with the most spin in HSE06", "place_Å": "0.91 -0.91 -0.92", "neighbours": "3 Ga at 2.54 to 2.57 Å", "spin_on_each_atom": {"HSE06": 0.51, "DD-PBE0": 0.444, "r²SCAN": 0.456, "PBEsol": 0.382, "PBEsol on the mesh": 0.38}, "spin_in_its_sphere_in_HSE06": {"s": -0.011, "p": 0.433, "d": 0.016}, "isotropic_a_MHz": {"HSE06": -165, "DD-PBE0": -108, "r²SCAN": -198, "PBEsol": -47.5, "PBEsol on the mesh": -47.6}, "axial_b_MHz": {"HSE06": -44.5, "DD-PBE0": -37.7, "r²SCAN": -40.6, "PBEsol": -31.1, "PBEsol on the mesh": -31.3}, "principal_values_in_HSE06_MHz": [-254, -121, -121], "axis_of_b_in_HSE06": "-0.58 0.58 0.58"}, {"nucleus": "⁶⁷Zn", "count": 1, "role": "the defect's own", "place_Å": "-0.91 0.91 0.92", "from_the_nearest_atom_with_the_most_spin_Å": 3.17, "neighbours": "3 As at 2.39 Å", "spin_on_each_atom": {"HSE06": 0.006, "DD-PBE0": 0.009, "r²SCAN": 0.006, "PBEsol": 0.013, "PBEsol on the mesh": 0.012}, "spin_in_its_sphere_in_HSE06": {"s": -0.001, "p": 0.001, "d": 0.002}, "isotropic_a_MHz": {"HSE06": -2.31, "DD-PBE0": -2.06, "r²SCAN": -1.73, "PBEsol": -1.45, "PBEsol on the mesh": -1.52}, "axial_b_MHz": {"HSE06": -0.11, "DD-PBE0": -0.13, "r²SCAN": -0.17, "PBEsol": -0.12, "PBEsol on the mesh": -0.13}, "principal_values_in_HSE06_MHz": [-2.53, -2.2, -2.2], "axis_of_b_in_HSE06": "-0.58 0.58 0.58", "quadrupole_coupling_eQVzz/h_MHz": {"HSE06": 43.5, "DD-PBE0": 42.2, "r²SCAN": 42.6, "PBEsol": 40.5, "PBEsol on the mesh": 41.1}, "η_in_HSE06": 0.0}, {"nucleus": "⁶⁹Ga", "count": 3, "place_Å": "2.24 -2.24 0.84", "from_the_nearest_atom_with_the_most_spin_Å": 2.57, "neighbours": "3 As at 2.43 to 2.45 Å and 1 Ga at 2.57 Å", "spin_on_each_atom": {"HSE06": 0.169, "DD-PBE0": 0.15, "r²SCAN": 0.151, "PBEsol": 0.132, "PBEsol on the mesh": 0.131}, "spin_in_its_sphere_in_HSE06": {"s": 0.007, "p": 0.127, "d": 0.017}, "isotropic_a_MHz": {"HSE06": 34.6, "DD-PBE0": 45.0, "r²SCAN": 32.8, "PBEsol": 59.2, "PBEsol on the mesh": 57.2}, "axial_b_MHz": {"HSE06": 27.5, "DD-PBE0": 23.8, "r²SCAN": 25.5, "PBEsol": 20.0, "PBEsol on the mesh": 19.9}, "principal_values_in_HSE06_MHz": [89.6, 7.19, 7.18], "axis_of_b_in_HSE06": "0.56 -0.56 0.60"}, {"nucleus": "⁷⁵As", "count": 3, "place_Å": "3.57 -0.73 -3.55", "from_the_nearest_atom_with_the_most_spin_Å": 3.74, "neighbours": "4 Ga at 2.46 to 2.48 Å", "spin_on_each_atom": {"HSE06": 0.042, "DD-PBE0": 0.04, "r²SCAN": 0.041, "PBEsol": 0.037, "PBEsol on the mesh": 0.037}, "spin_in_its_sphere_in_HSE06": {"s": 0.001, "p": 0.022, "d": 0.001}, "isotropic_a_MHz": {"HSE06": 12.6, "DD-PBE0": 12.2, "r²SCAN": 16.3, "PBEsol": 13.8, "PBEsol on the mesh": 13.0}, "axial_b_MHz": {"HSE06": 8.08, "DD-PBE0": 7.44, "r²SCAN": 7.78, "PBEsol": 6.54, "PBEsol on the mesh": 6.52}, "principal_values_in_HSE06_MHz": [28.7, 5.67, 3.28], "axis_of_b_in_HSE06": "-0.71 -0.03 0.71", "quadrupole_coupling_eQVzz/h_MHz": {"HSE06": 30.6, "DD-PBE0": 27.2, "r²SCAN": 27.2, "PBEsol": 24.2, "PBEsol on the mesh": 23.8}, "η_in_HSE06": 0.18}, {"nucleus": "⁷⁵As", "count": 6, "place_Å": "3.60 -0.71 2.15", "from_the_nearest_atom_with_the_most_spin_Å": 4.08, "neighbours": "4 Ga at 2.43 to 2.47 Å", "spin_on_each_atom": {"HSE06": 0.051, "DD-PBE0": 0.05, "r²SCAN": 0.051, "PBEsol": 0.048, "PBEsol on the mesh": 0.05}, "spin_in_its_sphere_in_HSE06": {"s": 0.001, "p": 0.028, "d": 0.001}, "isotropic_a_MHz": {"HSE06": 8.06, "DD-PBE0": 7.34, "r²SCAN": 12.6, "PBEsol": 9.27, "PBEsol on the mesh": 7.92}, "axial_b_MHz": {"HSE06": 9.48, "DD-PBE0": 8.94, "r²SCAN": 9.35, "PBEsol": 8.04, "PBEsol on the mesh": 8.4}, "principal_values_in_HSE06_MHz": [27.0, -1.92, -0.94], "axis_of_b_in_HSE06": "0.69 0.13 0.71", "quadrupole_coupling_eQVzz/h_MHz": {"HSE06": 24.1, "DD-PBE0": 19.8, "r²SCAN": 20.0, "PBEsol": 15.6, "PBEsol on the mesh": 14.8}, "η_in_HSE06": 0.69}, {"nucleus": "⁶⁹Ga", "count": 3, "place_Å": "5.00 -5.00 0.71", "from_the_nearest_atom_with_the_most_spin_Å": 6.0, "neighbours": "4 As at 2.45 to 2.48 Å", "spin_on_each_atom": {"HSE06": 0.018, "DD-PBE0": 0.017, "r²SCAN": 0.018, "PBEsol": 0.017, "PBEsol on the mesh": 0.017}, "spin_in_its_sphere_in_HSE06": {"s": 0.002, "p": 0.013, "d": 0.003}, "isotropic_a_MHz": {"HSE06": 10.8, "DD-PBE0": 12.1, "r²SCAN": 11.6, "PBEsol": 14.6, "PBEsol on the mesh": 13.6}, "axial_b_MHz": {"HSE06": 3.08, "DD-PBE0": 2.91, "r²SCAN": 3.11, "PBEsol": 2.6, "PBEsol on the mesh": 2.63}, "principal_values_in_HSE06_MHz": [17.0, 7.91, 7.6], "axis_of_b_in_HSE06": "0.57 -0.57 0.59"}, {"nucleus": "⁶⁹Ga", "count": 6, "place_Å": "5.01 3.55 -2.16", "from_the_nearest_atom_with_the_most_spin_Å": 6.18, "neighbours": "4 As at 2.45 to 2.46 Å", "spin_on_each_atom": {"HSE06": 0.017, "DD-PBE0": 0.017, "r²SCAN": 0.017, "PBEsol": 0.017, "PBEsol on the mesh": 0.017}, "spin_in_its_sphere_in_HSE06": {"s": 0.002, "p": 0.012, "d": 0.003}, "isotropic_a_MHz": {"HSE06": 9.62, "DD-PBE0": 10.9, "r²SCAN": 10.8, "PBEsol": 13.2, "PBEsol on the mesh": 11.1}, "axial_b_MHz": {"HSE06": 2.93, "DD-PBE0": 2.8, "r²SCAN": 3.0, "PBEsol": 2.54, "PBEsol on the mesh": 2.58}, "principal_values_in_HSE06_MHz": [15.5, 6.82, 6.57], "axis_of_b_in_HSE06": "-0.57 -0.55 0.61"}, {"nucleus": "⁷⁵As", "count": 6, "place_Å": "-4.95 -0.73 -6.40", "from_the_nearest_atom_with_the_most_spin_Å": 8.03, "neighbours": "4 Ga at 2.45 Å", "spin_on_each_atom": {"HSE06": 0.015, "DD-PBE0": 0.016, "r²SCAN": 0.016, "PBEsol": 0.016, "PBEsol on the mesh": 0.018}, "spin_in_its_sphere_in_HSE06": {"p": 0.008}, "isotropic_a_MHz": {"HSE06": 7.07, "DD-PBE0": 6.89, "r²SCAN": 8.37, "PBEsol": 7.68, "PBEsol on the mesh": 6.12}, "axial_b_MHz": {"HSE06": 2.71, "DD-PBE0": 2.74, "r²SCAN": 2.89, "PBEsol": 2.62, "PBEsol on the mesh": 3.07}, "principal_values_in_HSE06_MHz": [12.5, 4.39, 4.31], "axis_of_b_in_HSE06": "0.67 -0.31 0.67", "quadrupole_coupling_eQVzz/h_MHz": {"HSE06": 5.36, "DD-PBE0": 4.42, "r²SCAN": 4.35, "PBEsol": 3.29, "PBEsol on the mesh": 3.08}, "η_in_HSE06": 0.66}], "agreement_between_methods": {"about": "Each is against HSE06. The overlap is 1 − Σ|s − s′|/Σ(|s| + |s′|) over all atoms, and is 1 where their spins are the same. The counts and the mean are over the shells above that have a principal value of 5 MHz or more in HSE06, and the mean is of the changes' sizes, in the principal value whose axis lies nearest to that of HSE06's largest.", "DD-PBE0": {"overlap_of_the_atoms'_spins": 0.93, "shells_with_the_same_sign_of_a": "7 of 7", "same_strongest_shell": true, "mean_change_in_the_largest_principal_value_percent": 8}, "r²SCAN": {"overlap_of_the_atoms'_spins": 0.94, "shells_with_the_same_sign_of_a": "7 of 7", "same_strongest_shell": true, "mean_change_in_the_largest_principal_value_percent": 10}, "PBEsol": {"overlap_of_the_atoms'_spins": 0.86, "shells_with_the_same_sign_of_a": "7 of 7", "same_strongest_shell": true, "mean_change_in_the_largest_principal_value_percent": 17}}, "host_crystal": {"space_group": "F-43m", "primitive_cell_Å": ["2.8340 -2.8341 0.0000", "-2.8340 0.0000 -2.8340", "2.8340 2.8341 0.0000"], "supercell_matrix": [[3, 6, 3], [3, 0, 3], [3, 0, -3]], "nearest_image_Å": 17}, "run_times": ["a rough start in PBEsol or PBEsol+U, an HSE06 relaxation, and the couplings in HSE06 and then in the three other methods, and in PBEsol on a mesh, in VASP (216 atoms): 7,692 s on 32 vCPUs (Intel Xeon).", "a rough start in PBEsol or PBEsol+U and an HSE06 relaxation of the other state, in VASP (216 atoms): 4,577 s on 32 vCPUs (Intel Xeon)."]}